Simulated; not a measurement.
{"formula": "Mo4N3", "space_group": "Imm2", "property": "electric field gradients and quadrupole couplings", "method": {"name": "r²SCAN", "program": "dft", "known_error": "In our tests on 74 crystals, 83 quadrupole couplings of various elements lay typically 10% from the measured ones, and within 25% four times in five, though small ones can be far off."}, "notes": ["The gradients are for atoms at rest. Vzz is the tensor's principal value of largest size. A coupling is the size of eQVzz/h, for the isotope's tabulated quadrupole moment Q (Stone, IAEA, INDC(NDS)-0833, 2021). A site's number counts its element's sites in the structure's order."], "caution": "Some of these results are doubtful; see the notes after them.", "values": {"sites": {"Mo1": {"Vzz_1e21_V_per_m2": -7.66, "asymmetry": 0.44, "isotope": "95Mo", "quadrupole_coupling_size_MHz": 4.07, "highest_NQR_line_MHz": 1.18}, "Mo2": {"Vzz_1e21_V_per_m2": 3.04, "asymmetry": 0.91, "isotope": "95Mo", "quadrupole_coupling_size_MHz": 1.61, "highest_NQR_line_MHz": 0.433}, "Mo3": {"Vzz_1e21_V_per_m2": -5.12, "asymmetry": 0.94, "isotope": "95Mo", "quadrupole_coupling_size_MHz": 2.72, "highest_NQR_line_MHz": 0.727}, "N1": {"Vzz_1e21_V_per_m2": -0.59, "asymmetry": 0.22, "Vzz_axis": "along c", "isotope": "14N", "quadrupole_coupling_size_MHz": 0.294, "highest_NQR_line_MHz": 0.236}, "N2": {"Vzz_1e21_V_per_m2": 1.54, "asymmetry": 0.25, "Vzz_axis": "at 43° to its shortest bond (to Mo)", "isotope": "14N", "quadrupole_coupling_size_MHz": 0.762, "highest_NQR_line_MHz": 0.62}}}, "structure": {"cell": {"a": 2.855, "b": 7.098, "c": 7.493}, "sites": [["Mo", "2a", 0, 0, 0], ["Mo", "2a", 0, 0, 0.3491], ["Mo", "4d", 0, 0.2039, 0.672], ["N", "2b", 0, 0.5, 0.0621], ["N", "4d", 0, 0.2999, 0.3863]], "relaxed_in": "r²SCAN", "starting_structure": "a calculated one from the Open Quantum Materials Database"}, "ground_state": {"method": "r²SCAN", "program": "dft", "energy_above_hull_meV_per_atom": 4, "magnetic_order": "none"}, "notes_on_the_results": {"notes": ["By Löwdin's projections, N1's p orbital along the axis of Vzz holds 1.39 electrons, and the two across it 1.37 each on average; N2's p orbital along the axis of Vzz holds 1.34 electrons, and the two across it 1.38 each on average. These counts move charge from anions to cations, so they compare only between sites with like neighbours, and to about 0.03 electron. In our tests an imbalance of under 0.2 electron followed the gradient poorly.", "At Mo1, Mo2 and Mo3, a coarser mesh of k-points may change the gradient by up to a quarter, or by 0.04 × 10²¹ V/m² where it is small.", "Where the asymmetry is near 1, Vzz's sign and axis say little."]}, "run_times": {"this_property": ["r²SCAN single point with electric field gradients, 2 runs (7 atoms): 13 s (3,072 k-points) and 21 s (5,184 k-points) on 16 vCPUs (AMD EPYC).", "r²SCAN single point (7 atoms, 1,296 k-points): 25 s on 4 vCPUs (AMD EPYC).", "Together these used 11 vCPU-minutes."]}}